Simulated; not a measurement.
{"formula": "BaY(BO3)2", "space_group": "R-3", "property": "optical response and colour of a metal", "method": {"name": "r²SCAN", "program": "dft", "known_error": "In our tests on 21 metals, its reflectance near 633 nm missed the measured one by 4 percentage points in the median, but by 19 to 28 in copper, TiN and AuAl₂, and in an earlier test by 38 in VN."}, "notes": ["The spectrum is that of independent particles, without local fields or spin–orbit coupling. The free electrons' damping isn't calculated, but taken as 0.1 eV. The transitions between bands are smeared by 0.1 eV, and their lifetimes, which would smooth peaks and dips, are left out.", "A reflectance is a flat surface's at normal incidence, and the colour is that of its mirror reflection in daylight. They and ε are means over polarisations. The film is free-standing and has that mean ε, and the sunlight is AM1.5G. The sphere is far smaller than the wavelength, and a value for a range is a mean over photon energy. The dip is the lowest clear local minimum from 390 to 750 nm, and its place is only rough.", "These are the figures of the magnetic order that is given, and can change much with that order. The plasma energy and colour can be far off if the moments are false.", "The lowest plasmon is taken as the first energy at which ε₁ rises through zero with an ε₂ under 2, or under 5 if that zero is sharp. The strongest peak of energy loss can lie far higher.", "The remaining notes are on the crystal's structure and ground state.", "r²SCAN can give a metal moments that are too large, or that the real one lacks, and can choose the wrong order."], "caution": "The crystal's structure or ground state is in some doubt; see the notes after the results.", "values": {"unscreened_plasma_energy_of_free_electrons_eV": 1.02, "least_unscreened_plasma_energy_over_polarisations_eV": 0.62, "polarisation_of_plasmon_and_onset": "across c", "lowest_plasmon_eV": 0.56, "interband_onset_eV": null, "width_of_clear_window_above_plasmon_eV": 0.18, "reflectance_percent": {"450 nm": 5, "550 nm": 3, "633 nm": 3, "650 nm": 4}, "permittivity_at_633_nm": {"ε1": 1.5, "ε2": 0.58}, "dip_in_reflectance": {"wavelength_nm": 580, "reflectance_percent": 2}, "interband_ε2": {"0.5 eV": 0.03, "0.75 eV": 0.74, "1 eV": 3.8, "1.25 eV": 3.1, "1.5 eV": 1.7, "2 eV": 0.47, "3 eV": 0.0, "5 eV": 0.1}, "colour_CIELAB": {"L*": 20, "a*": 3, "b*": -12, "C*": 12}, "sunlight_absorbed_by_an_opaque_piece_percent": 90, "daylight_through_a_10_nm_film_percent": 98, "width_of_hyperbolic_range_eV": 0.03, "absorption_of_a_small_sphere_in_water_um2_per_um3": {"400 to 700 nm": 1.6, "700 to 1350 nm": 9.9}, "mean_interband_ε2_from_800_to_2500_nm": 2.1}, "structure": {"cell": {"a": 5.284, "c": 17.82}, "sites": [["Ba", "3a", 0, 0, 0], ["Y", "3b", 0, 0, 0.5], ["B", "6c", 0, 0, 0.2426], ["O", "18f", 0.0472, 0.4506, 0.9102]], "relaxed_in": "r²SCAN", "starting_structure": "a calculated one from the Alexandria database"}, "ground_state": {"method": "r²SCAN", "program": "dft", "energy_above_hull_meV_per_atom": 107, "magnetic_order": "ferromagnetic", "kind_of_order_is_decided_in_this_method": false}, "notes_on_the_results": {"notes": ["The free electrons' plasma energy is 1.02 eV (1.2 across c and 0.6 along c). The plasmon is given for light polarised across c, where the crystal conducts best. With the transitions between bands, the lowest plasmon lies at 0.56 eV, where that polarisation's ε₁ rises through zero and ε₂, with the free electrons' part, is 0.78. By axis, the lowest plasmons are: 0.56 eV across c and 0.46 eV along c.", "Up to 8 eV, the mean ε₂ of the transitions between bands has local peaks of 3.9 at 1.1 eV and 0.63 at 4.3 eV. For light polarised across c, the ε₂ of the transitions between bands is already over 1 at 0.3 eV, the lowest energy that is looked at, so no onset is given. But it falls under 1 higher up. Counting only energies below 5 eV, it stays there longest from 1.85 eV, and that stretch ends at 4.17 eV. It stays under 1 from the plasmon up to 0.74 eV, which is a clear window of 0.18 eV.", "Between 0.5 and 5 eV, a small sphere of it in water absorbs with its most prominent peak at 1.36 eV, where its cross-section for each volume is 13 μm² per μm³ and ε is 0.39 + 3.3i for the polarisation that absorbs most. The sphere's plasmon needs ε₁ near −3.5 and a small ε₂.", "From 0.47 eV to 0.55 eV, ε₁ is negative for one polarisation and positive for another. But to count as hyperbolic it has to be larger in size than ε₂ in both, and no such range is 0.05 eV wide. Within that stretch it comes nearest at 0.50 eV, where ε is −1.8 + 1.1i across c and 0.53 + 0.30i along c.", "The remaining notes are on the crystal's structure and ground state.", "The magnetic order is undecided, since a rougher run with opposed spins, which are slight within the atomic spheres, ended near or below parallel spins and wasn't followed up.", "The crystal's carriers and moments are those of holes in its anions' p bands. A functional without exact exchange spreads such holes too far, and so can a hybrid on the same symmetric structure. A real crystal would probably trap them, on single anions or in bonds between two, and not be a magnetic metal."]}, "run_times": {"this_property": ["r²SCAN single point with independent-particle optics (10 atoms, 675 k-points, 55 empty bands, k·p interpolation between the k-points, spin-polarised): 13 min on 16 vCPUs (AMD EPYC)."]}}